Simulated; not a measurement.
{"title": "Bi (adatom) + Ge (top layer) → Bi (top layer) + Ge (adatom), on Si(001)-2×1, with its top layer of Ge, with its path", "sort": "an adatom's exchange into the top layer", "process": "epitaxy on Si from the vapour, or its doping, pretreatment or contamination", "equation": "Bi (adatom) + Ge (top layer) → Bi (top layer) + Ge (adatom)", "surface": "Si(001)-2×1, with its top layer of Ge: rows of dimers, eight to a cell. It is clean. Before the step it holds one adatom, in the lowest place that was found outside the top layer. The displaced atom ends wherever the lowest path that was found leaves it, which needn't be its own lowest place.", "series": [{"series": "an adatom's exchange into the top layer, as the dopant changes (crystal: Si; face: (001)-2×1; cover: none; top layers: with its top layer of Ge)", "what_changes": "the dopant", "here": "Bi"}, {"series": "an adatom's exchange into the top layer, as the top layers change (dopant: Bi; crystal: Si; face: (001)-2×1; cover: none)", "what_changes": "the top layers", "here": "with its top layer of Ge"}], "method": {"slab": "The slab has 7 atomic layers, and was built at the bulk's r²SCAN+rVV10 lattice constants. Its lowest two layers are held, as is the underside's ending of H. The top's reconstruction and cover were chosen, and weren't tested against others. For this record DFT relaxed all but the 64 held atoms of the slab's 145 (BiGe₁₆Si₉₆H₃₂), in a periodic cell of 15.37 by 15.37 Å at 90° (2.36 nm²) that is 25 Å high.", "dft": "Plane-wave PAW DFT in our DFT code, with a cutoff of 510 eV (around which the plane waves fade out), the single k-point (0.25, 0.25), Gaussian smearing of 0.02 eV and a dipole correction. Structures were converged on r²SCAN+rVV10's own forces, to 0.03 eV/Å unless a doubt says otherwise, by our optimiser, in which a learned potential only chooses the next point. Each energy is then a single point with a search for lower electronic states, magnetic ones included. The values in HSE06-D3(BJ), rev-vdW-DF2 and RPBE are such single points on r²SCAN+rVV10's structures, and not those methods' own minima or saddles. RPBE has no dispersion term, so can put a state that dispersion binds, as it does a large adsorbed molecule, far too high.", "search": "Paths were searched with the potential PET-MAD (PET-MAD-S 1.6, learned from r²SCAN without spin), with D3(BJ) added. It relaxed 32 chains of images to 8 given ends, and found 31 paths, repeats included. 6 of the lowest paths were then tried in DFT. The record gives one that runs downhill from the gas if there is one, and otherwise the lowest, preferring those without side reactions. Each saddle has a negative curvature in DFT, and was followed down on both sides. A lower path, or another reaction altogether, may exist.", "zero_point_terms": "They are harmonic, from the vibrations of 6 atoms at and around the reacting bonds, with all the others held. Each is for r²SCAN+rVV10's own states, and needn't suit a method whose value is between others. ", "warnings": "The optimiser's points go through the program's interface for dynamics, which can warn of a trajectory's energy whenever the search jumps to an unrelated structure. A real change of electronic state at a given structure shows against its single point, and is then listed as a doubt."}, "known_errors": ["This sort of step hasn't been checked against measurements. Where 17 of our saddles' energies from the gas were set against experiments, mostly for small molecules on silicon and metals, r²SCAN+rVV10 was off by 0.38 eV on average (70% of their mean size), and too low in 16. On the same structures the error was 0.30 eV (55%) in rev-vdW-DF2, 0.28 eV (51%) in RPBE.", "In 94 random steps of this kind, a second search with two to four times the tries found a path more than 0.1 eV lower, or one with no barrier, in 6, where barriers averaged 1.0 eV. Six slower ones hadn't ended, and neither search can find a mechanism that wasn't among its routes.", "On our structures, mostly of non-metals, VASP's single points repeated 133 of r²SCAN+rVV10's barriers to 0.008 eV on average (1% of their mean size), and 159 reaction energies to 0.012 eV (1%). A finer k-mesh moved such values by under 0.01 eV on average (under 1%), and by 0.17 eV at most.", "Energies are electronic ones, extrapolated to no smearing, with no zero-point, thermal or entropy terms and no spin–orbit coupling. They hold for this slab and coverage, and the slab's size wasn't varied for this case."], "reacting_bonds": {"site_and_mechanism": "the Bi adatom takes a top Ge atom's place, and pushes it out onto the surface"}, "outcome": "4 saddles were found on the path.", "values": [{"quantity": "barrier", "definition": "The energy of saddle 2 less that of the surface before the step. It's the path's largest rise from a minimum to a later saddle.", "eV": {"r²SCAN+rVV10": 0.95, "HSE06-D3(BJ)": 0.84, "rev-vdW-DF2": 0.73, "RPBE": 0.79}, "agreement": "The slab's 3 methods with dispersion span 0.22 eV, or 23% of r²SCAN+rVV10's value.", "zero_point_term_to_add_eV": {"r²SCAN+rVV10": -0.02}}, {"quantity": "reverse barrier", "definition": "The energy of saddle 2 less that of the path's end. It's the largest such rise on the way back from the path's end.", "eV": {"r²SCAN+rVV10": 1.2, "HSE06-D3(BJ)": 1.07, "rev-vdW-DF2": 1.03, "RPBE": 1.09}, "agreement": "The slab's 3 methods with dispersion span 0.17 eV, or 14% of r²SCAN+rVV10's value.", "zero_point_term_to_add_eV": {"r²SCAN+rVV10": -0.02}}, {"quantity": "reaction energy", "definition": "The energy of the path's end less that of the surface before the step. It's negative where the step releases energy. The product is the minimum in which this path ends, and may not be the lowest.", "eV": {"r²SCAN+rVV10": -0.24, "HSE06-D3(BJ)": -0.23, "rev-vdW-DF2": -0.3, "RPBE": -0.3}, "agreement": "The slab's 3 methods with dispersion agree on the sign, and span 0.07 eV, or 29% of r²SCAN+rVV10's value. RPBE, without dispersion, has the same sign as r²SCAN+rVV10.", "zero_point_term_to_add_eV": {"r²SCAN+rVV10": 0.0}}], "rate_constants": {"about": "log₁₀ of rates in s⁻¹ over one saddle at one site, by harmonic transition-state theory. Each takes its method's energies, and r²SCAN+rVV10's quantum vibrations of the atoms that the zero-point terms cover, with those under 50 cm⁻¹ raised to that. The spread is that of the methods with dispersion. It isn't the whole error, since tunnelling, other paths, anharmonic motion and the other atoms' entropy are left out. None is given where a barrier is too low for the theory, or from a molecule that the method binds by under 3kT. They haven't been checked against measurements, and aren't rates of growth or etching.", "tables": [{"of": "From the surface before the step over saddle 2.", "rates": [{"celsius": 400, "log10_per_second": {"r²SCAN+rVV10": 5.7, "HSE06-D3(BJ)": 6.6, "rev-vdW-DF2": 7.4, "RPBE": 6.9}, "spread_in_decades": 1.7}, {"celsius": 600, "log10_per_second": {"r²SCAN+rVV10": 7.3, "HSE06-D3(BJ)": 8.0, "rev-vdW-DF2": 8.6, "RPBE": 8.2}, "spread_in_decades": 1.3}, {"celsius": 800, "log10_per_second": {"r²SCAN+rVV10": 8.3, "HSE06-D3(BJ)": 8.9, "rev-vdW-DF2": 9.4, "RPBE": 9.1}, "spread_in_decades": 1.1}, {"celsius": 1000, "log10_per_second": {"r²SCAN+rVV10": 9.0, "HSE06-D3(BJ)": 9.5, "rev-vdW-DF2": 9.9, "RPBE": 9.7}, "spread_in_decades": 0.9}]}, {"of": "Backwards from the path's end over saddle 2. ", "rates": [{"celsius": 400, "log10_per_second": {"r²SCAN+rVV10": 3.9, "HSE06-D3(BJ)": 4.9, "rev-vdW-DF2": 5.2, "RPBE": 4.8}, "spread_in_decades": 1.3}, {"celsius": 600, "log10_per_second": {"r²SCAN+rVV10": 6.0, "HSE06-D3(BJ)": 6.7, "rev-vdW-DF2": 6.9, "RPBE": 6.6}, "spread_in_decades": 0.9}, {"celsius": 800, "log10_per_second": {"r²SCAN+rVV10": 7.3, "HSE06-D3(BJ)": 7.9, "rev-vdW-DF2": 8.0, "RPBE": 7.8}, "spread_in_decades": 0.7}, {"celsius": 1000, "log10_per_second": {"r²SCAN+rVV10": 8.2, "HSE06-D3(BJ)": 8.7, "rev-vdW-DF2": 8.8, "RPBE": 8.6}, "spread_in_decades": 0.6}]}]}, "notes": ["Where two minima follow each other on the path, the saddle between them wasn't located. They can differ in conformation or in bonding."], "states": {"about": "All of these are r²SCAN+rVV10's, unless a key names another method. An atom's number is its place in the cell, and a bonded neighbour is any atom within about 1.3 times the sum of the covalent radii, which at a saddle can be a mere contact. Energies count from the surface before the step, with any arriving gas far away. An imaginary wavenumber is from DFT's curvature along a direction that the optimiser's model gave, so its size is a lower limit. Bader's charges are left out where their basins were doubtful, and on a slab with covalent bonds between like atoms, where their signs can mislead. Löwdin's are on another scale, and are too positive by the electrons that their orbitals miss, as their mean shows. Atoms' moments are Hirshfeld's. A slab's gap and edges are those of the whole thin slab at its k-points, surface states and underside included, so they aren't the material's own. Those points omit Γ, so they can overstate even the slab's gap, and serve only to compare states. The dipole is the whole cell's, and is positive where its positive end is on top.", "in_order": [{"state": "the surface before the step", "is": "a minimum", "energy_eV": 0.0, "bonded_neighbours_Å": {"Ge11": "Si23 2.42, Si27 2.51, Ge12 2.54, Bi145 2.75", "Bi145": "Si27 2.73, Ge15 2.74, Ge11 2.75"}, "loewdin_charges_e": {"Ge11": 0.01, "Bi145": 0.28, "mean of all atoms": 0.04}, "moments_muB": {"cell": 1.0, "Ge16": 0.52}, "gap_eV": {"r²SCAN+rVV10": 0.62, "HSE06-D3(BJ)": 0.97}, "band_edges_from_the_vacuum_eV": {"r²SCAN+rVV10": {"highest_filled": -4.97, "lowest_empty": -4.35}, "HSE06-D3(BJ)": {"highest_filled": -5.08, "lowest_empty": -4.11}}, "dipole_e_Å": 0.07}, {"state": "the path's start", "is": "a minimum", "energy_eV": 0.0}, {"state": "saddle 1", "is": "a saddle", "energy_eV": 0.17, "imaginary_wavenumber_per_cm": 82, "bonded_neighbours_Å": {"Ge11": "Si23 2.42, Si27 2.42, Ge12 2.56, Bi145 2.76", "Bi145": "Ge11 2.76, Ge15 2.76, Si27 2.96"}, "loewdin_charges_e": {"Ge11": -0.06, "Bi145": 0.25, "mean of all atoms": 0.04}, "moments_muB": {"cell": 1.0, "Bi145": 0.42, "Ge16": 0.18}, "gap_eV": {"r²SCAN+rVV10": 0.31, "HSE06-D3(BJ)": 0.56}, "dipole_e_Å": 0.08}, {"state": "intermediate 1", "is": "a minimum", "energy_eV": 0.14, "other_bonds_since_the_reactants": "Si27–Bi145 parted"}, {"state": "saddle 2", "is": "a saddle", "energy_eV": 0.95, "imaginary_wavenumber_per_cm": 65, "bonded_neighbours_Å": {"Ge11": "Ge12 2.43, Si23 2.57, Bi145 2.60", "Bi145": "Ge11 2.60, Ge10 3.37, Si27 2.74, Si23 2.99"}, "loewdin_charges_e": {"Ge11": 0.1, "Bi145": 0.29, "mean of all atoms": 0.04}, "moments_muB": {"cell": 1.0, "Ge11": 0.24, "Bi145": 0.23}, "gap_eV": {"r²SCAN+rVV10": 0.29, "HSE06-D3(BJ)": 0.53}, "dipole_e_Å": 0.02, "other_bonds_since_the_reactants": "Ge10–Bi145 and Si23–Bi145 formed, and Ge11–Si27 and Ge15–Bi145 parted"}, {"state": "intermediate 2", "is": "a minimum", "energy_eV": 0.74, "other_bonds_since_the_reactants": "Ge11–Si24 and Si23–Bi145 formed, and Ge11–Si23, Ge11–Si27 and Ge15–Bi145 parted"}, {"state": "saddle 3", "is": "a saddle", "energy_eV": 0.77, "imaginary_wavenumber_per_cm": 30, "bonded_neighbours_Å": {"Ge11": "Ge12 2.42, Ge8 2.91, Si24 2.64, Bi145 2.79", "Bi145": "Si23 2.66, Si27 2.72, Ge11 2.79"}, "loewdin_charges_e": {"Ge11": 0.11, "Bi145": 0.17, "mean of all atoms": 0.04}, "moments_muB": {"cell": 1.0, "Ge11": 0.28, "Ge8": 0.11}, "gap_eV": {"r²SCAN+rVV10": 0.36, "HSE06-D3(BJ)": 0.63}, "dipole_e_Å": 0.0, "other_bonds_since_the_reactants": "Ge8–Ge11, Ge11–Si24 and Si23–Bi145 formed, and Ge11–Si23, Ge11–Si27 and Ge15–Bi145 parted"}, {"state": "intermediate 3", "is": "a minimum", "energy_eV": 0.64, "other_bonds_since_the_reactants": "Ge8–Ge11, Ge11–Si24 and Si23–Bi145 formed, and Ge11–Si23, Ge11–Si27 and Ge15–Bi145 parted"}, {"state": "saddle 4", "is": "a saddle", "energy_eV": 0.65, "imaginary_wavenumber_per_cm": 41, "bonded_neighbours_Å": {"Ge11": "Ge12 2.41, Ge8 2.81, Bi145 2.87, Si24 2.96", "Bi145": "Si23 2.67, Si27 2.73, Ge11 2.87"}, "loewdin_charges_e": {"Ge11": 0.08, "Bi145": 0.2, "mean of all atoms": 0.04}, "moments_muB": {"cell": 1.0, "Ge12": 0.35, "Ge11": 0.12, "Bi145": 0.12}, "gap_eV": {"r²SCAN+rVV10": 0.47, "HSE06-D3(BJ)": 0.74}, "dipole_e_Å": -0.01, "other_bonds_since_the_reactants": "Ge8–Ge11, Ge11–Si24 and Si23–Bi145 formed, and Ge11–Si23, Ge11–Si27 and Ge15–Bi145 parted"}, {"state": "intermediate 4", "is": "a minimum", "energy_eV": 0.23, "other_bonds_since_the_reactants": "Ge8–Ge11, Ge11–Si24, Ge12–Bi145 and Si23–Bi145 formed, and Ge11–Si23, Ge11–Si27, Ge11–Bi145 and Ge15–Bi145 parted"}, {"state": "the path's end", "is": "a minimum", "energy_eV": -0.24, "bonded_neighbours_Å": {"Ge11": "Ge12 2.49, Ge8 2.52, Si24 2.56", "Bi145": "Si23 2.68, Si27 2.68, Ge12 2.80"}, "loewdin_charges_e": {"Ge11": 0.11, "Bi145": 0.2, "mean of all atoms": 0.04}, "moments_muB": {"cell": 1.0, "Ge11": 0.4}, "gap_eV": {"r²SCAN+rVV10": 0.55, "HSE06-D3(BJ)": 0.84}, "dipole_e_Å": -0.01, "other_bonds_since_the_reactants": "Ge8–Ge11, Ge11–Si24, Ge12–Bi145 and Si23–Bi145 formed, and Ge11–Si23, Ge11–Si27, Ge11–Bi145 and Ge15–Bi145 parted"}]}, "structures": {"about": "Positions in Å of the reacting groups and the atoms that hold them, with the vacuum along +z. The slab is periodic in its plane, so two bonded atoms may be printed a cell apart. The minima and saddles are r²SCAN+rVV10's.", "the path's start": "Ge8 10.60 3.86 14.60; Ge10 3.35 7.70 15.39; Ge11 8.62 7.72 14.94; Ge12 11.10 7.69 15.42; Ge15 8.52 11.49 15.01; Si23 7.78 5.72 13.85; Si24 11.47 5.90 13.79; Si27 7.72 9.63 13.57; Bi145 7.00 9.55 16.20", "saddle 1": "Ge8 10.57 3.87 14.60; Ge10 3.35 7.70 15.40; Ge11 8.47 7.75 15.00; Ge12 11.00 7.70 15.44; Ge15 8.37 11.46 15.06; Si23 7.76 5.73 13.86; Si24 11.44 5.91 13.81; Si27 7.80 9.59 13.58; Bi145 6.90 9.54 16.39", "saddle 2": "Ge8 10.59 3.86 14.60; Ge10 3.28 7.71 15.37; Ge11 9.18 7.30 15.33; Ge12 11.58 7.68 15.38; Ge15 8.20 11.54 15.41; Si23 7.82 5.67 13.87; Si24 11.53 5.87 13.74; Si27 7.70 9.74 13.83; Bi145 6.64 7.86 15.52", "saddle 3": "Ge8 10.46 3.99 14.77; Ge10 3.31 7.67 15.40; Ge11 10.26 6.67 15.89; Ge12 12.33 7.72 15.19; Ge15 8.20 11.49 15.41; Si23 7.69 5.59 13.73; Si24 11.47 5.90 13.66; Si27 7.80 9.64 13.85; Bi145 7.63 7.53 15.56", "saddle 4": "Ge8 10.51 3.95 14.72; Ge10 3.32 7.67 15.40; Ge11 10.24 6.23 16.34; Ge12 11.64 7.78 15.14; Ge15 8.17 11.50 15.42; Si23 7.70 5.59 13.76; Si24 11.46 5.89 13.67; Si27 7.82 9.63 13.86; Bi145 7.79 7.52 15.59", "the path's end": "Ge8 10.64 3.89 14.90; Ge10 3.32 7.68 15.40; Ge11 12.01 5.67 16.04; Ge12 10.82 7.62 15.04; Ge15 8.14 11.54 15.39; Si23 7.72 5.62 13.81; Si24 11.45 5.79 13.55; Si27 7.78 9.72 13.79; Bi145 8.06 7.67 15.50"}, "run_times": ["relaxations with the learned potential PET-MAD and D3(BJ), 5 runs (145 atoms): 54 to 206 s each on 8 vCPUs (AMD EPYC, Intel Xeon).", "r²SCAN+rVV10 relaxation in our DFT code, with the learned potential PET-MAD choosing the steps, 8 runs (145 atoms): 357 to 879 s each on 16 vCPUs (AMD EPYC).", "r²SCAN+rVV10 single point in our DFT code, with a search for lower electronic states, 18 runs (145 atoms): 204 to 647 s each on 16 vCPUs (AMD EPYC, Intel Xeon).", "search for the step's paths with the learned potential PET-MAD and D3(BJ) (145 atoms): 4,246 s on 16 vCPUs (Intel Xeon).", "r²SCAN+rVV10 search for saddles and their ends in our DFT code, with the learned potential PET-MAD choosing the steps (145 atoms): 23,347 s on 16 vCPUs (AMD EPYC).", "rev-vdW-DF2 single point in our DFT code, with a search for lower electronic states (145 atoms): 173 s on 16 vCPUs (AMD EPYC).", "RPBE single point in our DFT code, with a search for lower electronic states (145 atoms): 115 s on 16 vCPUs (AMD EPYC).", "HSE06-D3(BJ) single point in our DFT code, with a search for lower electronic states (145 atoms): 23 s on one H200.", "rev-vdW-DF2 single points on 5 structures in our DFT code, with a search for lower electronic states (145 atoms): 777 s on 16 vCPUs (AMD EPYC).", "RPBE single points on 5 structures in our DFT code, with a search for lower electronic states (145 atoms): 711 s on 16 vCPUs (AMD EPYC).", "HSE06-D3(BJ) single points on 5 structures in our DFT code, with a search for lower electronic states (145 atoms): 134 s on one H200.", "r²SCAN+rVV10 force constants by finite differences in our DFT code, 6 runs (145 atoms): 1,901 to 2,698 s each on 16 vCPUs (AMD EPYC, Intel Xeon)."]}